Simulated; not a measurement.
{"formula": "YRhCuSi2", "space_group": "I-4m2", "property": "relaxed structure and formation energy", "method": {"name": "r²SCAN", "program": "dft", "known_error": "On alloys and other crystals with few anions or none in our tests, it missed measured formation enthalpies by 0.05 eV per atom and volumes by 1.5% on average. Its competing phases and elements may have used any of our builds. Put on one zero, their energies agreed within 0.13 meV per atom in nine of ten, but about one magnetic run in fifty ended in another state."}, "notes": ["A learned potential took the relaxation's first steps, and DFT finished it. No distortion of lower symmetry was looked for, except any that an order of spins or orbitals brings, so the crystal may be unstable against one.", "The hull is built from a list of measured and predicted phases of these elements, in the same method. Most of those were relaxed by a learned potential and then loosely by DFT, which in a few left the potential's cell as it was.", "In our tests the cohesive energies of 22 transition metals missed by 0.4 eV per atom on average, and a compound carries its elements' errors in proportion.", "The states at the Fermi level are averaged over about 0.1 eV.", "The formation energy is relative to hcp Y (ferromagnetic in r²SCAN, unlike the real metal; the moments lower that metal by about 40 meV per Y atom), fcc Rh, fcc Cu and diamond Si.", "Our list of phases has no other structure of this formula, so none was compared."], "values": {"formation_energy_eV_per_atom": -0.853, "energy_above_hull_meV_per_atom": 60, "cohesive_energy_eV_per_atom": 5.41, "band_gap_eV": 0.0, "states_at_fermi_level_per_eV_per_atom": 0.6, "unenhanced_sommerfeld_coefficient_mJ_per_K2_per_mol_of_atoms": 1.41, "density_g_per_cm3": 6.47, "volume_Å3_per_atom": 16.0, "magnetic_order": "none", "dimensions_of_bonding": 3, "is_polar": false, "nearest_neighbours_Å": {"Si–Si": 2.37, "Cu–Si": 2.39, "Rh–Si": 2.39, "Y–Si": 3.08}, "neighbours": {"Y": "8 Si at 3.08 Å, 4 Rh at 3.19 Å and 4 Cu at 3.19 Å", "Rh": "4 Si at 2.39 Å, 4 Cu at 2.84 Å and 4 Y at 3.19 Å", "Cu": "4 Si at 2.39 Å, 4 Rh at 2.84 Å and 4 Y at 3.19 Å", "Si": "1 Si at 2.37 Å, 2 Rh at 2.39 Å, 2 Cu at 2.39 Å and 4 Y at 3.08 Å"}, "lowest_mixture_of_other_formulas": [{"formula": "YCu2Si2", "space_group": "I4/mmm", "share_of_atoms": 0.5, "formation_energy_eV_per_atom": -0.632, "structure_is_from": "the Materials Project"}, {"formula": "YRh2Si2", "space_group": "I4/mmm", "share_of_atoms": 0.5, "formation_energy_eV_per_atom": -1.194, "structure_is_from": "the Materials Project"}], "energy_above_that_mixture_meV_per_atom": 60}, "structure": {"cell": {"a": 4.022, "c": 9.891}, "sites": [["Y", "2a", 0, 0, 0], ["Rh", "2c", 0, 0.5, 0.25], ["Cu", "2d", 0, 0.5, 0.75], ["Si", "4e", 0, 0, 0.38]], "relaxed_in": "r²SCAN", "before_relaxation": {"source": "a calculated one from the Alexandria database", "space_group": "I-4m2", "cell": {"a": 4.046, "c": 9.953}, "sites": [["Y", "2a", 0, 0, 0], ["Rh", "2c", 0, 0.5, 0.25], ["Cu", "2d", 0, 0.5, 0.75], ["Si", "4e", 0, 0, 0.3808]]}}, "notes_on_the_results": {"notes": ["No lower state came from starting with parallel or opposed spins."]}, "run_times": {"relaxation_and_ground_state": ["The learned potential PET-MAD, first guess at the structure, which DFT may not use (5 atoms): 13 s on 4 vCPUs (AMD EPYC).", "r²SCAN single point, 10 runs: from 5 s (5 atoms, 392 k-points, light settings) to 26 s (10 atoms, 200 k-points, spin-polarised, light settings) on 4 vCPUs (AMD EPYC), summing to 1.9 min.", "r²SCAN single point (10 atoms, 288 k-points, spin-polarised, light settings): 18 s on 16 vCPUs (AMD EPYC).", "r²SCAN relaxation, 2 runs (5 atoms): 14 s (512 k-points, 5 steps) and 21 s (1,125 k-points, 4 steps) on 4 vCPUs (AMD EPYC).", "r²SCAN single point with band energies (5 atoms, 576 k-points, bands at 284 k-points): 23 s on 4 vCPUs (AMD EPYC).", "Together these used 17 vCPU-minutes."]}}